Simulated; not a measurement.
{"title": "Diffusion of Os through Ti, by vacancies", "series": ["Guests in Ti, on the host's site", "Os in elemental metals, on the host's site"], "method": "Plane-wave PAW DFT in our DFT code, in a neutral periodic cell of the ideal crystal, of fixed size, at 0 K, with no zero-point energy or spin–orbit coupling. The learned potential PET-OMat-S 1.0 proposed starting structures, and gives none of the values. r²SCAN relaxed them with quicker settings: a 2×2×2 k-mesh, a smearing of 0.2 eV, coarser grids, larger cores for a host's late metals, and plane waves that fade out around 390 eV. r²SCAN's energies are single points at those structures, on a 6×6×5 mesh (interpolated from a coarser one) with that cutoff at 570 eV and a search for lower electronic and magnetic states, and are extrapolated from a smearing of 0.1 eV to none. PBEsol, RPBE and optB86b-vdW gave single points on the coarse mesh, with spin only where r²SCAN has moments and with those structures stretched to each one's own lattice, and take r²SCAN's correction for the mesh.", "search": "The potential found 13 forms and tried 94 paths between them. r²SCAN then made 19 relaxations, screened the saddles that could matter by single points, and made 11 climbing-image elastic bands, from bent starts. No saddle's vibrations were calculated. The search allows one vacancy, within 5.2 Å of the guest, and at most one host atom on a wrong site, so it leaves out clusters of vacancies. This is diffusion through the perfect lattice, while in a real film grain boundaries are often much faster.", "definitions": "The migration barrier is the highest saddle of the lowest path found on which the guest can travel without end, over the defect's lowest form. The pair has to travel as a whole, so the vacancy must also get round the guest, or leave it and come back. A binding energy is positive where the two attract. The activation energies are the highest saddle over the lone guest on its site, with and without the cost of making the vacancy, and hold at low temperature while few guests are paired. But where a vacancy costs less than the binding energy, most guests on these sites are paired in equilibrium, so the one with equilibrium vacancies counts from the pair, and equals the migration barrier. Clusters aren't allowed for. A guest that prefers another sort of site has to pay that difference too. A removed host atom joins the host. A relaxation volume is by how much the defect would swell the crystal at a fixed shape (which the bulk modulus also assumes), and directions are on the conventional cell's three axes.", "known_errors": "Against measurements, the main method's activation energies were 7% off on average (0.23 eV, and at worst 32% too low, for Pt in Pt) for self-diffusion in 9 metals, and 6% off on average (0.22 eV, and at worst 17% too high, for Al in Zr) for 14 solutes in Ni, W, Ti and Zr. Differences between guests in one host were off by 0.28 eV, which is 74% of their mean size, and 10 of the 11 over 0.3 eV had the right sign. That misses our mark for the differences. The barrier wasn't checked apart from the other terms. In tests, a final mesh 1.6 times as dense moved 9 barriers by 0.01 eV on average (0.4% of their size, and 0.03 eV at most), and 21 vacancies' formation energies by 0.03 eV on average (1.4% of their size, and 0.13 eV at most). Cells of twice the size moved 14 barriers by 0.09 eV on average (3.0% of their size, and 0.39 eV at most), and 12 vacancies' formation energies by 0.07 eV on average (2.3% of their size, and 0.29 eV at most). VASP in our DFT code's place moved 7 barriers by 0.01 eV on average (0.3% of their size, and 0.02 eV at most), and 4 vacancies' formation energies by 0.01 eV on average (0.3% of their size, and 0.02 eV at most). The search can miss a lower path or form. Of 53 routes that a test searched again, twice as hard and with other potentials, 4 ended with a saddle or a resting form over 0.1 eV lower, and 2 with one that much higher, by up to 23% of the barrier. Binding energies are less sure in proportion. The denser mesh moved 7 of them by 0.03 eV on average (9% of their size, and 0.06 eV at most), and the larger cells moved 10 by 0.04 eV (10%, and 0.14 eV at most).", "doubts": ["Some of these results are doubtful; see the notes after them."], "host": {"name": "Ti", "structure": "hexagonal close-packed", "space_group": "P6_3/mmc (194)", "r²SCAN lattice constants, Å": [2.936, 2.936, 4.639], "r²SCAN bulk modulus, GPa": 117, "supercell": "96 sites, at least 11.74 Å from their images"}, "values": {"migration barrier, eV": {"r²SCAN": 0.99, "PBEsol": 0.93, "RPBE": 0.9, "optB86b-vdW": 0.89}, "vacancy's formation energy, eV": {"r²SCAN": 2.34, "PBEsol": 2.22, "RPBE": 2.08, "optB86b-vdW": 2.18}, "activation energy with equilibrium vacancies, eV": {"r²SCAN": 2.99, "PBEsol": 2.83, "RPBE": 2.71, "optB86b-vdW": 2.77}, "binding energy of the lowest pair, eV": {"r²SCAN": 0.34, "PBEsol": 0.31, "RPBE": 0.27, "optB86b-vdW": 0.3}, "activation energy at a fixed concentration of vacancies, eV": {"r²SCAN": 0.65, "PBEsol": 0.61, "RPBE": 0.63, "optB86b-vdW": 0.59}, "r²SCAN binding energy of a pair 5.05 Å apart, partly with the quicker settings, eV": 0.01, "the path's highest hop that moves the guest": {"in which": "the guest moves 3.5 Å", "its top over the lowest pair, eV": {"r²SCAN": 0.99, "PBEsol": 0.93, "RPBE": 0.9, "optB86b-vdW": 0.89}}, "directions": "That barrier is for travel within the (0 0 1) plane or any equivalent. A vacancy that goes further than 5.2 Å from the guest wasn't tried, and might open more directions at that barrier.", "migration barrier in all three dimensions (an upper bound), eV": {"r²SCAN": 1.14, "PBEsol": 1.08, "RPBE": 0.99, "optB86b-vdW": 1.02}, "agreement": "r²SCAN, PBEsol, RPBE and optB86b-vdW put the migration barrier from 0.89 to 0.99 eV, a spread of 10% of r²SCAN's value."}, "rates": {"about": "Each is log₁₀ of a rate in s⁻¹, as ν exp(−E/kT) with that functional's energy. ν is 1.4 THz, the frequency in a sine-shaped well of the limiting hop's r²SCAN height, length and mass. That leaves out the entropy and the number of equivalent hops, which can add two or more decades, and an error of 0.1 eV is 0.75 decades at 400 °C.", "one pair's passages over the highest saddle": {"100 °C": {"r²SCAN": -1.2, "PBEsol": -0.4, "RPBE": -0.0, "optB86b-vdW": 0.1}, "400 °C": {"r²SCAN": 4.8, "PBEsol": 5.2, "RPBE": 5.4, "optB86b-vdW": 5.5}, "800 °C": {"r²SCAN": 7.5, "PBEsol": 7.8, "RPBE": 7.9, "optB86b-vdW": 8.0}}, "one guest atom's, with equilibrium vacancies": {"100 °C": {"r²SCAN": -28.2, "PBEsol": -26.1, "RPBE": -24.5, "optB86b-vdW": -25.3}, "400 °C": {"r²SCAN": -10.2, "PBEsol": -9.0, "RPBE": -8.2, "optB86b-vdW": -8.6}, "800 °C": {"r²SCAN": -1.9, "PBEsol": -1.1, "RPBE": -0.6, "optB86b-vdW": -0.9}}}, "the lowest form, in r²SCAN": {"form": "The guest is on a site of Ti, 0.43 Å from its centre. Empty site: Ti (3.1 Å from the guest).", "guest's nearest atoms' distances, Å": {"Ti": [2.62, 2.62, 2.63, 2.63, 2.72, 2.72, 2.88, 2.89, 3.09, 3.1, 3.13]}, "guest's moment, μB": 0.0, "relaxation volume, Å³": -13.0, "atoms around the guest (x y z from it, Å)": "Ti -1.09 2.38 0.00; Ti -2.61 -0.24 0.00; Ti 0.59 1.37 2.16; Ti -0.90 -1.20 2.16; Ti -1.02 -1.10 -2.27; Ti 0.45 1.43 -2.27; Ti 1.52 -2.44 0.19; Ti 2.88 -0.09 0.18; Ti -1.15 -2.87 -0.04; Ti 1.92 2.43 -0.04; Ti 1.84 -1.07 -2.30"}, "the highest saddle, in r²SCAN": {"on a hop in which": "the guest moves 3.5 Å", "guest's nearest atoms' distances, Å": {"Ti": [2.34, 2.74, 2.78, 2.8, 2.8, 2.8]}, "guest's moment, μB": 0.0, "relaxation volume, Å³": -14.1, "atoms around the guest (x y z from it, Å)": "Ti 0.24 2.33 -0.01; Ti 0.19 -2.73 -0.01; Ti -1.15 1.15 2.26; Ti 0.29 -1.41 2.40; Ti -1.15 1.15 -2.28; Ti 0.29 -1.40 -2.41; Ti 1.72 1.18 2.25; Ti 1.72 1.18 -2.27; Ti -2.62 1.83 -0.01; Ti -2.49 -1.26 2.06; Ti -2.49 -1.26 -2.08"}, "path": {"about": "Energies here are r²SCAN's with the quicker settings, over form A, which is the lowest with the final ones. These hops can be repeated without end, and each round advances the guest by 2.94 Å along [1 0 0] on average.", "forms": {"A": {"energy, eV": 0.0, "form": "The guest is on a site of Ti, 0.43 Å from its centre. Empty site: Ti (3.1 Å from the guest)."}, "B": {"energy, eV": 0.16, "form": "The guest is on a site of Ti, 0.58 Å from its centre. Empty site: Ti (3.4 Å from the guest)."}, "C": {"energy, eV": 0.06, "form": "The guest is on a site of Ti, 0.45 Å from its centre. Empty or shared sites: Ti (3.0 Å from the guest), Ti (3.3 Å from the guest). An atom of Ti lies off the sites, 2.69 Å from the guest."}}, "hops": [{"from": "A", "to": "B", "in which": "an atom of Ti moves 2.36 Å", "top, eV": 0.25}, {"from": "B", "to": "C", "in which": "the guest moves 3.5 Å", "top, eV": 0.99}, {"from": "C", "to": "B", "in which": "the guest moves 0.91 Å", "top, eV": 0.29}, {"from": "B", "to": "A", "in which": "an atom of Ti moves 2.36 Å", "top, eV": 0.25}, {"from": "A", "to": "A", "in which": "an atom of Ti moves 2.54 Å", "top, eV": 0.19}]}, "notes_on_the_results": {"doubts": ["The search stopped with hops still untried that might give a lower path."]}, "run_times": ["r²SCAN relaxation of the perfect supercell, in our DFT code (96 atoms): 96 s on 16 vCPUs (AMD EPYC).", "r²SCAN single points at the full cutoff, on the fine mesh with a search for lower electronic states, and on the coarse mesh, in our DFT code, 7 runs (95 to 96 atoms): 39 to 128 s each on one H100.", "single points in PBEsol, RPBE, optB86b-vdW, in our DFT code, 4 runs (95 to 96 atoms): 10 to 98 s each on one H100.", "relaxations of a reference crystal or molecule in each functional, in our DFT code, 4 runs (2 atoms): 12 to 20 s each on 8 vCPUs (AMD EPYC).", "a search for forms and paths with the learned potential PET-OMat-S 1.0, which only proposes structures (95 atoms): 716 s on 8 vCPUs (AMD EPYC).", "a stretch of the search for the lowest path, which is many r²SCAN relaxations and elastic bands, in our DFT code (95 atoms): 1,706 s on one H100.", "a search for single sites' forms with the learned potential PET-OMat-S 1.0, which only proposes structures, 2 runs (95 to 96 atoms): 91 to 112 s each on 4 vCPUs (AMD EPYC).", "r²SCAN relaxations of one site, in our DFT code, 2 runs (95 to 96 atoms): 255 to 369 s each on 8 vCPUs (AMD EPYC, Intel Xeon 6975P-C)."]}